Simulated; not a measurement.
{"formula": "Mg8Pd2Pt", "space_group": "C2/m", "property": "plasma frequency and Fermi velocity", "method": {"name": "r²SCAN", "program": "The DFT code and BoltzTraP2 26.3.1", "known_error": "In our tests on 28 metals, its plasma frequencies missed the measured ones by 13% in the median and were mostly too high, most of all in the magnets Fe and FeSn, at 1.7 and 2.6 times the measured."}, "notes": ["BoltzTraP2 interpolated the bands from 2071 irreducible k-points. The sums over the Fermi surface are at 300 K, without spin–orbit coupling. The plasma frequency is Drude's, unscreened. All electrons are taken to have one mean free path λ, which isn't calculated. Correlations that make electrons heavier are left out."], "structure": {"cell": {"a": 15.009, "b": 4.516, "c": 6.452, "beta": 111.45}, "sites": [["Mg", "4i", 0.1072, 0, 0.439], ["Mg", "4i", 0.1654, 0, 0.9312], ["Mg", "4i", 0.3164, 0, 0.7431], ["Mg", "4i", 0.476, 0, 0.2276], ["Pd", "4i", 0.3143, 0, 0.3236], ["Pt", "2a", 0, 0, 0]], "relaxed_in": "r²SCAN", "starting_structure": "a calculated one from the Alexandria database"}, "values": {"plasma_frequency_eV": 5.92, "rms_fermi_velocity_1e5_m_per_s": 8.77, "resistivity_times_mean_free_path_1e-16_ohm_m2": 12.9, "lowest_plasma_frequency_eV": 5.18, "highest_plasma_frequency_eV": 6.31, "resistivity_times_mean_free_path_along_best_axis_1e-16_ohm_m2": 11.4, "resistivity_times_mean_free_path_along_worst_axis_1e-16_ohm_m2": 16.7}, "ground_state": {"method": "r²SCAN", "program": "dft", "energy_above_hull_meV_per_atom": 34, "magnetic_order": "none"}, "notes_on_the_results": {"notes": ["The plasma frequency is 6.31 eV along b, 6.19 at 2° from c and 5.18 at 2° from the normal to the bc plane, with a root mean square of 5.92. On their own k-mesh, these sums have 0.32 states per eV and atom at the Fermi level.", "The resistivity times λ is 11.4 × 10⁻¹⁶ Ω m² along b, 11.8 along c and 16.7 normal to the bc plane, with a harmonic mean of 12.9."]}, "run_times": {"this_property": ["r²SCAN single point with band energies, 8 runs (11 atoms, 243 k-points): from 7 s (bands at 296 k-points) to 39 s (bands at 320 k-points) on 16 vCPUs, summing to 2.9 min.", "BoltzTraP2, band interpolation and Boltzmann transport, 4 runs (11 atoms, 6 bands): from 12 s (112 irreducible k-points) to 34 s (2,071 irreducible k-points) on 4 vCPUs (AMD EPYC), summing to 72 s.", "Together these used 50 vCPU-minutes."]}}